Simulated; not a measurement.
{"formula": "SrGa2O4", "space_group": "P2_1/c", "property": "relaxed structure and ground state", "method": {"name": "r²SCAN", "program": "dft", "in_general": "The crystal is relaxed with density functional theory in a plane-wave PAW code, using r²SCAN, a meta-GGA functional, with spin. DFT starts from a learned potential's guess (PET-MAD or PET-OMat) where that lies near the starting structure, and from the starting structure too where the guess goes far. A few collinear magnetic orders are tried wherever a moment survives, and the relaxation keeps the starting symmetry unless such an order lowers it. All this is at 0 K, for perfectly ordered crystals, without zero-point energy, spin–orbit coupling, a Hubbard U or long-range dispersion forces."}, "structure": {"cell": {"a": 8.387, "b": 8.99, "c": 10.687, "beta": 93.98}, "sites": [["Sr", "4e", 0.0041, 0.2119, 0.3692], ["Sr", "4e", 0.4639, 0.7374, 0.151], ["Ga", "4e", 0.1777, 0.0559, 0.1402], ["Ga", "4e", 0.2201, 0.5645, 0.3697], ["Ga", "4e", 0.2945, 0.1078, 0.6206], ["Ga", "4e", 0.3043, 0.5948, 0.8901], ["O", "4e", 0.0212, 0.0114, 0.8203], ["O", "4e", 0.1524, 0.2439, 0.076], ["O", "4e", 0.2173, 0.5647, 0.0419], ["O", "4e", 0.2261, 0.7495, 0.2926], ["O", "4e", 0.2594, 0.5859, 0.5395], ["O", "4e", 0.2829, 0.0792, 0.2983], ["O", "4e", 0.3516, 0.0585, 0.7859], ["O", "4e", 0.4903, 0.161, 0.5669]], "relaxed_in": "r²SCAN", "starting_structure": "a calculated one from the Materials Project", "before_relaxation": {"space_group": "P2_1/c", "cell": {"a": 8.396, "b": 9.012, "c": 10.71, "beta": 94}, "sites": [["Sr", "4e", 0.0044, 0.2119, 0.3685], ["Sr", "4e", 0.4641, 0.7375, 0.1508], ["Ga", "4e", 0.1777, 0.056, 0.1397], ["Ga", "4e", 0.2207, 0.5647, 0.3697], ["Ga", "4e", 0.2938, 0.1075, 0.6202], ["Ga", "4e", 0.3044, 0.5945, 0.8899], ["O", "4e", 0.0214, 0.0114, 0.8202], ["O", "4e", 0.1514, 0.244, 0.0754], ["O", "4e", 0.2165, 0.5652, 0.0418], ["O", "4e", 0.2265, 0.7496, 0.2922], ["O", "4e", 0.2607, 0.5858, 0.5396], ["O", "4e", 0.2828, 0.0796, 0.2981], ["O", "4e", 0.3519, 0.0588, 0.7857], ["O", "4e", 0.49, 0.1609, 0.5663]]}}, "values": {"volume_Å3_per_atom": 14.35, "density_g_per_cm3": 4.81, "formation_energy_eV_per_atom": -2.46, "cohesive_energy_eV_per_atom": 5.15, "band_gap_eV": 3.85, "least_direct_gap_eV": 3.85, "magnetic_order": "none"}, "notes_on_the_results": {"notes": ["Relaxed SrGa₂O₄: space group P2_1/c, 56 atoms in the primitive cell, 14.35 Å³ per atom, 4.81 g/cm³", "Neighbours: Sr1 has 7 O at 2.49 to 3.07 Å [2 more O at 3.46 to 3.51 Å]. Sr2 has 8 O (6 at 2.46 to 2.78 and 2 at 3.15 to 3.20 Å) [1 more O at 3.70 Å]. Ga1, Ga2, Ga3 and Ga4 have 4 O at 1.83 to 1.86 Å [GaO₄ tetrahedron, angles 101 to 123°]. O1, O3, O4 and O6 have 2 Ga at 1.84 to 1.86 Å (112 to 129° apart) and 2 Sr at 2.52 to 2.85 Å. O2 has 2 Ga at 1.83 Å (121° apart) and 1 Sr at 2.49 Å. O5, O7 and O8 have 2 Ga at 1.83 to 1.85 Å (117 to 132° apart) and 2 Sr (1 at 2.46 to 2.57 and 1 at 3.07 to 3.20 Å). The shortest Ga–Ga distance is 3.07 Å, Sr–Ga 3.25 Å and Sr–Sr 3.92 Å.", "Formation energy: −2.460 eV per atom, from fcc Sr (space group Fm-3m, ferromagnetic in r²SCAN, unlike the real metal; the moments lower it by about 8 meV per atom), α-Ga (space group Cmce) and O₂ molecules.", "Magnetism: no moments survive from a start with parallel spins.", "Band gap (r²SCAN): 3.85 eV, direct, at Γ."]}, "run_times": {"this_calculation": ["The learned potential PET-MAD, first guess at the structure, which DFT may not use (56 atoms): 24 s on 4 vCPUs (Intel Xeon).", "r²SCAN single point, 2 runs (56 atoms): 17 s (12 k-points, spin-polarised) and 20 s (54 k-points) on 16 vCPUs (AMD EPYC).", "r²SCAN relaxation (56 atoms, 12 k-points, 4 steps): 18 s on 16 vCPUs (AMD EPYC).", "r²SCAN single point with band energies, 2 runs (56 atoms, 12 k-points): 9 s (bands at 5 k-points) and 34 s (bands at 59 k-points) on 16 vCPUs (AMD EPYC).", "Together these used 28 vCPU-minutes."]}}